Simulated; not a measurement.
{"formula": "LaAgTe2", "space_group": "P2/m", "property": "orbital make-up of the electronic states", "method": {"name": "r²SCAN+rVV10, with Löwdin's projections of the states", "program": "our DFT code", "known_error": "In our tests on 61 crystals, our DFT code and VASP agreed within 0.05 eV on a centre and 1 point on a share nine times in ten, but another choice of orbitals often changes a share by 10 to 60% of itself, and typically moves a centre by 0.1 eV, or by 0.3 for an early metal's d and 0.7 for a metal's p."}, "notes": ["Our DFT code projects the states on free atoms' orbitals, made orthogonal by Löwdin's method, and our own script averages over energy, so counts and shares are approximate.", "A shell's centre is the mean energy of the middle 80% of its filled states, over all its element's atoms, and its marks are the means around their 10% and 90% points. Its count includes its share of the bonds, so a formally empty shell has one too.", "Energies are from the valence-band top, and states are counted down to −12 eV, or −17 for La 5d, Te 5s and Te 5p. A shell may have gaps between its marks, so its centre is a mean and needn't be a level. Weight in a distant band can pull a mark far out, and the centre too.", "The shares of the highest filled and the lowest empty state are means over any states that are degenerate with them. Those within 0.3 eV can differ, since a flatter band nearby can outweigh that state.", "The rest of the states lies in shells that aren't named, such as most elements' outer s, or in no orbital, as between the atoms. Most metals' empty p shells aren't projected on, so their neighbours' counts and shares take in part of that weight.", "The d shell of La is wide enough to take in part of the neighbours' states, so its weight in the filled states can be too high.", "The f shell of La is empty in the free atom, so its count is mixed in from other states, and its weight in the filled states depends much on the projection.", "r²SCAN puts the empty f levels of La too low, so their share of the lowest empty states can be too high.", "These states are calculated without spin–orbit coupling, which would split Te 5p.", "The remaining notes are on the crystal's structure and ground state.", "r²SCAN+rVV10 puts Cu's and Ag's filled d levels too high, so such a compound's gap is typically 0.6 to 1.1 eV too narrow, and can close.", "With spin–orbit coupling a gap in r²SCAN+rVV10 is usually too narrow, so it needn't be nearer the real one than the gap without."], "structure": {"cell": {"a": 7.242, "b": 4.625, "c": 7.984, "beta": 91.77}, "sites": [["Ag", "2m", 0.3612, 0, 0.3456], ["La", "1a", 0, 0, 0], ["La", "1f", 0, 0.5, 0.5], ["Te", "2m", 0.2483, 0, 0.6791], ["Te", "2n", 0.2538, 0.5, 0.1674]], "relaxed_in": "r²SCAN+rVV10", "starting_structure": "a calculated one, made by putting other elements into a structure from the Materials Project or the Crystallography Open Database and relaxing it with the learned potential PET-OMat"}, "values": {"filled_shells": {"Ag 4d": {"electrons_per_atom": 9.9, "centre_eV": -4.04, "lower_mark_eV": -4.6, "upper_mark_eV": -2.4}, "La 5d": {"electrons_per_atom": 1.9, "centre_eV": null, "lower_mark_eV": null, "upper_mark_eV": -0.9}, "La 4f": {"electrons_per_atom": 0.2, "centre_eV": -1.06, "lower_mark_eV": -3.9, "upper_mark_eV": -0.3}, "Te 5s": {"electrons_per_atom": 1.7, "centre_eV": -10.53, "lower_mark_eV": -10.8, "upper_mark_eV": -8.9}, "Te 5p": {"electrons_per_atom": 4.6, "centre_eV": -1.97, "lower_mark_eV": -4.2, "upper_mark_eV": -0.6}}, "shares_within_0.3_eV_of_the_valence_band_top_percent": {"Te 5p": 76, "Ag 4d": 10, "La 4f": 8, "La 5d": 4, "Te 5s": 1, "the rest": 2}, "shares_within_0.3_eV_of_the_conduction_band_bottom_percent": {"La 5d": 74, "Te 5p": 10, "La 4f": 4, "Ag 4d": 2, "the rest": 10}, "shares_of_the_highest_filled_state_percent": {"Te 5p": 75, "La 4f": 12, "Ag 4d": 11, "the rest": 2}, "shares_of_the_lowest_empty_state_percent": {"La 5d": 83, "Te 5p": 6, "Ag 4d": 1, "the rest": 10}}, "ground_state": {"method": "r²SCAN+rVV10", "program": "our DFT code", "energy_above_hull_meV_per_atom": 68, "magnetic_order": "none"}, "notes_on_the_results": {"notes": ["Part of La 5d lies far down, among the s bands, which pull its lower mark down to −8.7 eV, and can pull its centre too, which comes out at −2.51 eV, so neither is given as a value.", "The remaining notes are on the crystal's structure and ground state.", "Another structure of this formula, one from Alexandria in space group P2_1/c, lies 62 meV per atom below the crystal."]}, "run_times": {"this_property": ["Our DFT code, r²SCAN+rVV10 single point with density of states (8 atoms, 96 k-points, 672-point k-mesh for the density of states): 27 s on 16 vCPUs (AMD EPYC)."]}}